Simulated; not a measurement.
{"series": "The resistance of grain boundaries in CoSi2 (fluorite): symmetric tilt about [-111]", "what_changes": "the tilt angle, which is 0° on (110). A member keeps its usual name, which may be another description of the same boundary.", "about": "These values are gathered from the members' own records, and the series may have further members that aren't given here. A pair of members is compared in the methods that have both. The methods disagree on it if two put it in opposite orders, each by more than any stated margin, and it's otherwise too close to tell if one is within that margin. Signs are counted likewise. A percentage is null where the mean size is within the margin. Agreement between methods doesn't show that they're right.", "quantities": [{"quantity": "the specific resistance at 300 K, in fΩ m²", "methods_and_checks": ["Landauer transmission from plane-wave DFT, in r²SCAN, PBEsol and LAK (the meta-GGA of Lebeda, Aschebrock and Kümmel), across one flat, ordered boundary that r²SCAN relaxed from potentials' proposals. The resistance leaves out the perfect crystals' ballistic one. We found no usable measurement of the resistance of a boundary or fault in such a compound. On elemental metals' clean boundaries this method missed its lab check, as in earlier studies, since real polycrystals resisted up to several times as much."], "members": [{"member": "Σ13 (431)[-111] symmetric tilt boundary, at 27.8°", "r²SCAN": 2.07, "PBEsol": 1.98, "LAK": 2.17}, {"member": "Σ7 (321)[-111] symmetric tilt boundary, at 38.2°", "r²SCAN": 1.97, "PBEsol": 1.89, "LAK": 2.07}, {"member": "Σ3 (112)[1-10] symmetric tilt boundary, at 60°", "r²SCAN": 1.73, "PBEsol": 1.63, "LAK": 1.83}], "agreement": {"margin": 0.02, "all methods": {"on_each_member's_sign": {"agree": 3, "disagree": 0}, "on_each_pair's_order": {"agree": 3, "disagree": 0}}, "PBEsol against r²SCAN": {"on_each_member's_sign": {"agree": 3, "disagree": 0}, "on_each_pair's_order": {"agree": 3, "disagree": 0}, "mean_difference": -0.09, "mean_absolute_difference_as_percent_of_the_mean_size": 4.7, "mean_absolute_difference_in_changes_between_members_as_percent_of_their_mean_size": 5.9}, "LAK against r²SCAN": {"on_each_member's_sign": {"agree": 3, "disagree": 0}, "on_each_pair's_order": {"agree": 3, "disagree": 0}, "mean_difference": 0.1, "mean_absolute_difference_as_percent_of_the_mean_size": 5.2, "mean_absolute_difference_in_changes_between_members_as_percent_of_their_mean_size": 0.0}}}]}